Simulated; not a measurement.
{"formula": "C11H11BrO2S", "space_group": "Cc", "property": "electric field gradients and quadrupole couplings", "method": {"name": "r²SCAN+rVV10", "program": "dft", "known_error": "In our tests on 74 crystals, 83 quadrupole couplings of various elements lay typically 10% from the measured ones, and within 25% four times in five, though small ones can be far off."}, "notes": ["The gradients are for atoms at rest. Vzz is the tensor's principal value of largest size. A coupling is the size of eQVzz/h, for the isotope's tabulated quadrupole moment Q (Stone, IAEA, INDC(NDS)-0833, 2021). A site's number counts its element's sites in the structure's order.", "Our tests had no ²H. Where water or a CH₃, NH₃ or NH₄ group turns, a measured coupling is an average, and can be far smaller.", "The remaining notes are on the crystal's structure and ground state.", "In a crystal of molecules, the gap in r²SCAN+rVV10 was typically 35 to 45% narrower than by G₀W₀ in our tests."], "caution": "Some of these results are doubtful; see the notes after them.", "structure": {"cell": {"a": 16.711, "b": 5.011, "c": 13.472, "beta": 106.38}, "sites": [["C", "4a", 0, 0.0305, 0], ["C", "4a", 0.0091, 0.3447, 0.8663], ["C", "4a", 0.0349, 0.1014, 0.6024], ["C", "4a", 0.0429, 0.2291, 0.9634], ["C", "4a", 0.2356, 0.0774, 0.8751], ["C", "4a", 0.2944, 0.3472, 0.5954], ["C", "4a", 0.3022, 0.2631, 0.8695], ["C", "4a", 0.3103, 0.4391, 0.7955], ["C", "4a", 0.389, 0.4264, 0.3355], ["C", "4a", 0.4236, 0.4605, 0.9331], ["C", "4a", 0.4323, 0.2258, 0.3002], ["H", "4a", 0.0317, 0.3185, 0.5948], ["H", "4a", 0.0997, 0.0423, 0.6358], ["H", "4a", 0.1039, 0.2883, 0.0113], ["H", "4a", 0.1807, 0.1109, 0.8101], ["H", "4a", 0.2194, 0.1046, 0.9477], ["H", "4a", 0.2558, 0.1289, 0.3717], ["H", "4a", 0.2585, 0.3885, 0.5158], ["H", "4a", 0.298, 0.1326, 0.6094], ["H", "4a", 0.3556, 0.4408, 0.6127], ["H", "4a", 0.4074, 0.1308, 0.2258], ["H", "4a", 0.4998, 0.4534, 0.1567], ["O", "4a", 0.2317, 0.2158, 0.1546], ["O", "4a", 0.3711, 0.2702, 0.9532], ["S", "4a", 0.2357, 0.4888, 0.6758], ["Br", "4a", 0.0732, 0.3901, 0.3219]], "relaxed_in": "r²SCAN+rVV10", "starting_structure": "a measured one from the Crystallography Open Database"}, "values": {"sites": {"C1": {"Vzz_1e21_V_per_m2": 2.58, "asymmetry": 0.17}, "C2": {"Vzz_1e21_V_per_m2": -3.32, "asymmetry": 0.85}, "C3": {"Vzz_1e21_V_per_m2": 1.03, "asymmetry": 0.52}, "C4": {"Vzz_1e21_V_per_m2": 2.02, "asymmetry": 0.27}, "C5": {"Vzz_1e21_V_per_m2": 1.13, "asymmetry": 0.3}, "C6": {"Vzz_1e21_V_per_m2": 2.1, "asymmetry": 0.25}, "C7": {"Vzz_1e21_V_per_m2": -3.73, "asymmetry": 0.33}, "C8": {"Vzz_1e21_V_per_m2": 1.03, "asymmetry": 0.72}, "C9": {"Vzz_1e21_V_per_m2": 1.93, "asymmetry": 0.55}, "C10": {"Vzz_1e21_V_per_m2": -3.32, "asymmetry": 0.91}, "C11": {"Vzz_1e21_V_per_m2": 1.77, "asymmetry": 0.26}, "H1": {"Vzz_1e21_V_per_m2": 2.78, "asymmetry": 0.03, "isotope": "2H", "quadrupole_coupling_size_MHz": 0.192, "highest_NQR_line_MHz": 0.145}, "H2": {"Vzz_1e21_V_per_m2": 2.72, "asymmetry": 0.04, "isotope": "2H", "quadrupole_coupling_size_MHz": 0.188, "highest_NQR_line_MHz": 0.143}, "H3": {"Vzz_1e21_V_per_m2": 2.84, "asymmetry": 0.08, "isotope": "2H", "quadrupole_coupling_size_MHz": 0.196, "highest_NQR_line_MHz": 0.151}, "H4": {"Vzz_1e21_V_per_m2": 2.81, "asymmetry": 0.05, "isotope": "2H", "quadrupole_coupling_size_MHz": 0.194, "highest_NQR_line_MHz": 0.148}, "H5": {"Vzz_1e21_V_per_m2": 2.72, "asymmetry": 0.03, "isotope": "2H", "quadrupole_coupling_size_MHz": 0.188, "highest_NQR_line_MHz": 0.142}, "H6": {"Vzz_1e21_V_per_m2": 2.77, "asymmetry": 0.03, "isotope": "2H", "quadrupole_coupling_size_MHz": 0.191, "highest_NQR_line_MHz": 0.145}, "H7": {"Vzz_1e21_V_per_m2": 2.79, "asymmetry": 0.04, "isotope": "2H", "quadrupole_coupling_size_MHz": 0.193, "highest_NQR_line_MHz": 0.147}, "H8": {"Vzz_1e21_V_per_m2": 2.67, "asymmetry": 0.02, "isotope": "2H", "quadrupole_coupling_size_MHz": 0.184, "highest_NQR_line_MHz": 0.139}, "H9": {"Vzz_1e21_V_per_m2": 2.83, "asymmetry": 0.03, "isotope": "2H", "quadrupole_coupling_size_MHz": 0.196, "highest_NQR_line_MHz": 0.148}, "H10": {"Vzz_1e21_V_per_m2": 2.92, "asymmetry": 0.07, "isotope": "2H", "quadrupole_coupling_size_MHz": 0.202, "highest_NQR_line_MHz": 0.155}, "H11": {"Vzz_1e21_V_per_m2": 2.78, "asymmetry": 0.03, "isotope": "2H", "quadrupole_coupling_size_MHz": 0.192, "highest_NQR_line_MHz": 0.145}, "O1": {"Vzz_1e21_V_per_m2": 16.6, "asymmetry": 0.26, "isotope": "17O", "quadrupole_coupling_size_MHz": 10.2, "highest_NQR_line_MHz": 3.03}, "O2": {"Vzz_1e21_V_per_m2": 14.2, "asymmetry": 0.33, "isotope": "17O", "quadrupole_coupling_size_MHz": 8.78, "highest_NQR_line_MHz": 2.58}, "S": {"Vzz_1e21_V_per_m2": -20.3, "asymmetry": 0.21, "isotope": "33S", "quadrupole_coupling_size_MHz": 34.1, "highest_NQR_line_MHz": 17.2}, "Br": {"Vzz_1e21_V_per_m2": 73.6, "asymmetry": 0.05, "Vzz_axis": "towards a neighbouring C", "isotope": "79Br", "quadrupole_coupling_size_MHz": 550, "highest_NQR_line_MHz": 275}}}, "ground_state": {"method": "r²SCAN+rVV10", "program": "dft", "energy_above_hull_meV_per_atom": 218, "magnetic_order": "none"}, "notes_on_the_results": {"notes": ["Among the atoms of Br, Vzz lies along 2 different directions.", "By Löwdin's projections, Br's p orbital along the axis of Vzz holds 1.21 electrons, and the two across it 1.95 each on average. These counts move charge from anions to cations, so they compare only between sites with like neighbours, and to about 0.03 electron. In our tests such counts followed large changes of a gradient, but not always those of about 10%.", "Where the asymmetry is near 1, Vzz's sign and axis say little.", "The remaining notes are on the crystal's structure and ground state.", "Its volume ends 5% smaller than in the measured structure from which it began. The calculation leaves out thermal and zero-point expansion."]}, "run_times": {"this_property": ["r²SCAN+rVV10 single point with electric field gradients (52 atoms, 80 k-points): 35 s on 16 vCPUs (Intel Xeon).", "r²SCAN+rVV10 single point (52 atoms, 80 k-points): 39 s on 16 vCPUs (Intel Xeon).", "Together these used 20 vCPU-minutes."]}}